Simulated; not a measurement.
{"formula": "Na2UMo2O10", "space_group": "P2_12_12_1", "property": "Bader charges", "method": {"name": "r²SCAN, with Bader's analysis of the density", "program": "our DFT code", "known_error": "In our tests on over 100 crystals, our DFT code's and VASP's mean charges of an element differed by 0.01 e in the median, and by about 0.3 e at most, in perchlorates, where our DFT code's match a calculation with all the electrons."}, "notes": ["Sites are numbered by element in the order of the structure's list, and are given only where an element's atoms differ by 0.05 e or more.", "A Bader charge is not an oxidation state: in a salt it's usually smaller, and in an alloy it also counts how the atoms share the space.", "Our own script averages the atoms' charges, and gives any maximum of the density on a bond between two like atoms of a non-metal or metalloid to those atoms.", "The values leave out spin–orbit coupling.", "The remaining notes are on the crystal's structure and ground state.", "Where empty 5f levels set the gap, that in r²SCAN can be far narrower than a hybrid functional's, and we haven't tested it against measurement.", "With spin–orbit coupling a gap in r²SCAN is usually too narrow, so it needn't be nearer the real one than the gap without."], "caution": "The crystal's structure or ground state is in some doubt; see the notes after the results.", "values": {"mean_charges_e": {"Na": 0.91, "U": 3.11, "Mo": 2.72, "O": -1.04}, "charges_of_unlike_sites_e": {"O1": -1.09, "O2": -1.11, "O3": -0.98, "O4": -1.01, "O5": -1.05, "O6": -1.11, "O7": -0.95, "O8": -1.05, "O9": -0.98, "O10": -1.04}, "mean_basin_volumes_Å3": {"Na": 9.2, "U": 14.3, "Mo": 11.3, "O": 18.3}}, "structure": {"cell": {"a": 7.181, "b": 11.442, "c": 12.029}, "sites": [["Na", "4a", 0.0694, 0.0499, 0.4246], ["Na", "4a", 0.0841, 0.561, 0.814], ["U", "4a", 0.1914, 0.7545, 0.2698], ["Mo", "4a", 0.0699, 0.3273, 0.5118], ["Mo", "4a", 0.1762, 0.7901, 0.5977], ["O", "4a", -0.012, 0.2065, 0.8238], ["O", "4a", 0.0059, 0.2552, 0.3843], ["O", "4a", 0.1114, 0.9112, 0.9381], ["O", "4a", 0.0963, 0.9321, 0.5848], ["O", "4a", 0.1082, 0.2111, 0.1689], ["O", "4a", 0.1232, 0.2139, 0.6119], ["O", "4a", 0.1483, 0.9077, 0.2897], ["O", "4a", 0.2113, 0.7299, 0.4633], ["O", "4a", 0.2365, 0.6006, 0.2481], ["O", "4a", 0.2339, 0.5871, 0.9856]], "relaxed_in": "r²SCAN", "starting_structure": "a measured one from the Crystallography Open Database"}, "ground_state": {"method": "r²SCAN", "program": "our DFT code", "energy_above_hull_meV_per_atom": 2, "magnetic_order": "none"}, "notes_on_the_results": {"notes": ["The basins leave out 3% of the cell, where the density is under 0.001 electrons per bohr³.", "The remaining notes are on the crystal's structure and ground state.", "The ground state's band edges weren't searched for again with spin–orbit coupling, so its gap with that may be too wide."]}, "run_times": {"this_property": ["Our DFT code, r²SCAN single point with Bader charges (60 atoms, 54 k-points): 93 s on 16 vCPUs (AMD EPYC)."]}}